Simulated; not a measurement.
{"formula": "KCuS", "space_group": "Pnma", "property": "point defect", "of": {"defect": "Cl on S's site"}, "method": {"name": "r²SCAN+rVV10 supercell at one k-point, searched from several starting structures in PBEsol, corrected for its size, and set against HSE06's band edges", "program": "VASP 6.6.1, with our DFT code for the band edges and the permittivity, and pydefect 0.10.1 for the correction"}, "notes": ["Charges from +1 to −1 were calculated, in a supercell of 48 atoms whose images lie 12.1 Å apart. There, at one mean-value k-point, away from Γ, VASP relaxed eleven defect structures with PBEsol, and then, with r²SCAN+rVV10, the best at each charge that the defect held. A relaxation stops, often at its first step in the second functional, once it is predicted to gain under 4 meV more in the first or 8 meV in the second, and that gain is counted. One that runs out of steps may have up to 50 meV left. The size correction (after Kumagai and Oba) uses a static permittivity of 5.1 to 6.7 by axis.", "Cl₂ is taken as no richer than at 1000 K and 1 bar, and all else is at 0 K.", "The remaining notes are on the crystal's structure and ground state.", "A real form can lie above another if it is made at high pressure or temperature. DFT can also misrank two forms, as r²SCAN puts rutile above anatase, and hcp Co above bcc.", "r²SCAN+rVV10 puts Cu's and Ag's filled d levels too high, so such a compound's gap is typically 0.6 to 1.1 eV too narrow, and can close."], "structure": {"cell": {"a": 10.629, "b": 5.224, "c": 6.179}, "sites": [["K", "4c", 0.1556, 0.25, 0.4791], ["Cu", "4a", 0, 0, 0], ["S", "4c", 0.4114, 0.25, 0.7278]], "relaxed_in": "r²SCAN+rVV10", "starting_structure": "a calculated one from the Materials Project"}, "values": {"host_band_gap_eV": 2.94, "stable_charges": [1, -1], "transition_levels": [{"charges": "+1/-1", "above_valence_band_eV": 1.85, "below_conduction_band_eV": 1.09}], "formation_energy_with_fermi_level_at_valence_band_top_eV": {"+1": 1.05, "0": 3.15, "-1": 4.76}, "formation_energy_with_fermi_level_in_mid_gap_eV": 2.52, "growth_for_these_energies": {"favours_the_defect": "most", "chemical_potentials_from_elements_at_0_K_eV": {"Cl": -3.24, "S": -1.24}, "in_equilibrium_with": ["the phases into which the crystal would decompose, in its place", "elemental Cu", "solid K₃Cu₄S₄ from the Materials Project", "solid K₃CuS₂ (structure by analogy)", "solid KCl from the Materials Project"]}, "capture_of_a_carrier": {"charge_before": -1, "captures": "hole", "zero_phonon_line_eV": 1.61, "relaxation_energy_eV": 0.59, "mean_phonon_energy_meV": null, "huang_rhys_factor": null, "classical_barrier_to_nonradiative_capture_eV": null, "emission_peak_if_radiative_eV": 1.02, "emission_width_at_300_K_eV": 0.42}}, "ground_state": {"method": "r²SCAN+rVV10", "program": "our DFT code", "energy_above_hull_meV_per_atom": 24, "magnetic_order": "none"}, "notes_on_the_results": {"notes": ["Aligned by the mean electrostatic potential, HSE06's valence-band top lies 0.70 eV below r²SCAN+rVV10's, and its conduction-band bottom 0.34 eV above r²SCAN+rVV10's, whose gap is 1.90 eV with the supercell's settings. Unless it is said below, a deep level stays put while those edges move, so its depth changes by that edge's shift.", "The level (+1/−1) takes more than one electron at once (negative U), and there the charge 0 lies 0.25 eV higher.", "At a charge of +1, it has 2 Cu at 2.19 Å, where S had 2 Cu at 2.14 Å. At a charge of −1, it has 5 K at 2.94 to 3.22 Å and 2 Cu at 3.49 Å, where S had 2 Cu at 2.14 Å and 4 K at 3.12 to 3.16 Å (of which 2 Cu are now 4.15 to 4.19 Å away), and lies 2.0 Å off the site.", "These energies put the crystal 24 meV per atom above its competing phases of other formulas, which is within the functional's error, so it is taken as level with them, which narrows the chemical potentials' range or fixes them.", "At a charge of −1 the defect can capture a hole from the valence-band top, which frees 1.61 eV. The atoms then rearrange, by 12.7 amu^½ Å in mass-weighted distance, and give 0.59 eV to phonons, so the emission peaks at 1.02 eV. Of that relaxation, 0.14 eV is the correction for the cell's size, mostly for the ions' polarisation beyond it. The motion and its forces are only those within the cell. An atom moves by 1.5 Å or more, so that distance is too long if a like site lies nearer. By the forces that set off that motion, the phonons' mean energy is 14 meV, and so the Huang–Rhys factor is 41. That makes the band 0.22 eV wide at half its height in the cold, and 0.42 eV at 300 K. The two states' parabolas cross 0.44 eV up, which is the classical barrier to capture without light. Any error in HSE06's gap passes into these energies. This capture is at the level (0/−1), 1.61 eV above the valence-band top and 1.33 eV below the conduction-band bottom. That isn't among the levels above, since the state at a charge of 0 misses being stable by 0.25 eV where it comes nearest. In that state, with one unpaired electron and 63% of the atoms' spin on two Cu and one Cl, it has 2 Cu at 2.40 to 2.47 Å and 4 K at 3.09 to 3.15 Å, where S had 2 Cu at 2.14 Å and 4 K at 3.12 to 3.16 Å, and lies 0.3 Å off the site. One pair of parabolas doesn't describe so long a move, so the phonons' energy, the Huang–Rhys factor and the barrier can't be trusted. In our tests in GaN, this method's emission peaks were 0.15 to 0.9 eV too low.", "At a charge of −1 it has moved so far that it is really an interstitial beside a vacancy. Only the nearest neighbours are listed, so longer bonds may be left out. HSE06 often makes so wide a gap too narrow, by a few tenths of an eV or, in the widest, by over 2 eV, so levels may lie further from one edge or both than is given, and one just inside the true gap may be missed. The edges' error also passes into the formation energies of charged states, and of those with a shallow or localised carrier.", "The remaining notes are on the crystal's structure and ground state.", "Another structure of this formula, one from Alexandria in space group Cmcm, lies 12 meV per atom below the crystal."], "on_the_method": {"known_error": "Twenty donors' levels were 0.15 eV from measured ones on average, but the seven deeper than 0.1 eV were 0.4 off and the worst 1.4; formation energies were 0.5 eV off for Schottky and Frenkel pairs, nearly all in halides, and a like calculation of neutral oxygen vacancies was 0.8 eV off."}}, "run_times": {"this_property": ["Our DFT code, r²SCAN single point, 2 runs (12 atoms): 11 s (36 k-points) and 14 s (108 k-points) on 4 vCPUs (AMD EPYC).", "Our DFT code, r²SCAN single point with band energies (12 atoms, 36 k-points, bands at 67 k-points): 7 s on 16 vCPUs (AMD EPYC).", "Our DFT code, r²SCAN single point with band energies (12 atoms, 36 k-points, bands at 15 k-points): 12 s on 4 vCPUs (AMD EPYC).", "Our DFT code, HSE06 single point with band energies (12 atoms, 32 k-points, bands at 1 k-point): 89 s on 16 vCPUs (AMD EPYC).", "Our DFT code, r²SCAN single point with band energies (12 atoms, 64 k-points, bands at 4 k-points): 13 s on 4 vCPUs (AMD EPYC).", "Our DFT code, r²SCAN DFPT Γ-point phonons, permittivity and Born charges with their ground state (12 atoms, 48 k-points, further k-points of its own for the field's response): 76 s on 16 vCPUs (AMD EPYC).", "pydefect, finite-size charge corrections, 11 runs: 2 to 3 s each on 4 vCPUs, summing to 23 s.", "Its runs, timed or not, include those on the perfect crystal, and any on an element, but not those behind its hull of competing phases."]}}